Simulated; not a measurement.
{"formula": "AgBiCu2F8", "space_group": "I422", "property": "relaxed structure and formation energy", "method": {"name": "r²SCAN", "program": "dft", "known_error": "On oxides and halides in our tests, it missed measured formation enthalpies by 0.07 eV per atom and volumes by 1% on average. Its competing phases and elements may have used any of our builds. Put on one zero, their energies agreed within 0.13 meV per atom in nine of ten, but about one magnetic run in fifty ended in another state."}, "notes": ["A learned potential took the relaxation's first steps, and DFT finished it. No distortion of lower symmetry was looked for, except any that an order of spins or orbitals brings, so the crystal may be unstable against one.", "The values with spin–orbit coupling rest on a further run, with no atom moved and the spins started along c. All the others leave it out. In our tests on four compounds of Pb, formation energies lay 0.12 eV per atom below measured enthalpies on average without the coupling, and 0.03 below with it.", "The hull is built from a list of measured and predicted phases of these elements, in the same method. Most of those were relaxed by a learned potential and then loosely by DFT, which in a few left the potential's cell as it was.", "In our tests the cohesive energies of 22 transition metals missed by 0.4 eV per atom on average, and a compound carries its elements' errors in proportion.", "Without spin–orbit coupling, which lowers free atoms of Tl, Pb, Bi and Po, the cohesive energy is too high.", "Through its 8 F, Ag shares edges with 4 Bi, and corners with 8 Cu. Through its 8 F, Bi shares edges with 4 Ag, and corners with 8 Cu. Through its 4 F, Cu shares corners with 4 Ag and 4 Bi.", "The formation energy is relative to fcc Ag, rhombohedral Bi, fcc Cu and F₂ molecules.", "Our list of phases has no other structure of this formula, so none was compared.", "Its gap is called direct or indirect in the zone of the magnetic cell, which is twice as large as the crystal's primitive cell and folds its bands.", "With spin–orbit coupling a gap in r²SCAN is usually too narrow, so it needn't be nearer the real one than the gap without.", "r²SCAN can choose the wrong magnetic order, or give one to a crystal that really has none."], "caution": "Some of these results are doubtful; see the notes after them.", "values": {"formation_energy_eV_per_atom": -1.988, "energy_above_hull_meV_per_atom": 1, "cohesive_energy_eV_per_atom": 3.65, "band_gap_eV": 1.52, "gap_is_direct": false, "least_direct_gap_eV": 1.57, "density_g_per_cm3": 6.14, "volume_Å3_per_atom": 13.43, "magnetic_order": "antiferromagnetic", "kind_of_order_is_decided_in_this_method": true, "net_moment_μB_per_formula_unit": 0.0, "formation_energy_with_spin_orbit_eV_per_atom": -1.936, "band_gap_with_spin_orbit_eV": 1.31, "dimensions_of_bonding": 3, "is_polar": false, "nearest_neighbours_Å": {"Cu–F": 1.89, "Bi–F": 2.36, "Ag–F": 2.51}, "neighbours": {"Ag": "8 F at 2.51 Å", "Bi": "8 F at 2.36 Å [BiF₈ square antiprism]", "Cu": "4 F at 1.89 Å [CuF₄ square]", "F": "1 Cu at 1.89 Å, 1 Bi at 2.36 Å and 1 Ag at 2.51 Å"}, "shortest_distances_of_other_pairs_Å": {"Ag–Cu": 3.81, "Bi–Cu": 3.81, "Ag–Bi": 3.92, "Cu–Cu": 3.92}, "lowest_mixture_of_other_formulas": [{"formula": "AgBi4F13", "space_group": "I-4", "share_of_atoms": 0.375, "formation_energy_eV_per_atom": -2.462, "structure_is_by_analogy": true}, {"formula": "CuF2", "space_group": "P2_1/c", "share_of_atoms": 0.312, "formation_energy_eV_per_atom": -1.833, "structure_is_from": "the Materials Project"}, {"formula": "AgCuF3", "space_group": "P-1", "share_of_atoms": 0.312, "formation_energy_eV_per_atom": -1.578, "structure_is_from": "the Materials Project"}], "energy_above_that_mixture_meV_per_atom": 1}, "structure": {"cell": {"a": 5.546, "c": 10.474}, "sites": [["Ag", "2a", 0, 0, 0], ["Bi", "2b", 0, 0, 0.5], ["Cu", "4d", 0, 0.5, 0.25], ["F", "16k", 0.1623, 0.3146, 0.625]], "relaxed_in": "r²SCAN", "before_relaxation": {"source": "a calculated one, made by putting other elements into a structure from the Materials Project or the Crystallography Open Database and relaxing it with the learned potential PET-OMat", "space_group": "I422", "cell": {"a": 5.639, "c": 10.589}, "sites": [["Ag", "2a", 0, 0, 0], ["Bi", "2b", 0, 0, 0.5], ["Cu", "4d", 0, 0.5, 0.25], ["F", "16k", 0.1603, 0.3135, 0.6241]]}}, "notes_on_the_results": {"notes": ["Without a U, the gap in r²SCAN of a compound with moments on an open d shell can be several times too narrow."]}, "run_times": {"relaxation_and_ground_state": ["The learned potential PET-MAD, first guess at the structure, which DFT may not use (12 atoms): 13 s on 4 vCPUs (AMD EPYC).", "r²SCAN single point, 10 runs: from 7 s (12 atoms, 75 k-points, light settings) to 32 s (24 atoms, 32 k-points, spin-polarised, light settings) on 4 vCPUs (AMD EPYC), summing to 2.9 min.", "r²SCAN relaxation (12 atoms, 75 k-points, spin-polarised, 6 steps): 21 s on 4 vCPUs (AMD EPYC).", "r²SCAN relaxation, 3 runs (spin-polarised, 2 steps): from 6 s (12 atoms, 245 k-points) to 22 s (24 atoms, 128 k-points) on 16 vCPUs (AMD EPYC), summing to 38 s.", "r²SCAN single point with band energies, 3 runs (24 atoms, spin-polarised): from 17 s (18 k-points, bands at 13 k-points) to 36 s (128 k-points, bands at 43 k-points) on 16 vCPUs (AMD EPYC), summing to 79 s.", "r²SCAN+SOC single point with band energies, 2 runs (24 atoms, 18 k-points): 63 s (bands at 13 k-points) and 8.3 min (with a search for the band edges over many further k-points) on 16 vCPUs (AMD EPYC).", "Together these used 3.2 vCPU-hours."]}}